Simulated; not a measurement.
{"material": "amorphous Sb₄₂Te₅₈", "family": "infrared chalcogenide glasses", "design": {"base": "Te", "second": "Sb", "second_percent": 42, "third": null, "third_percent": 0, "fourth": null, "fourth_percent": 0}, "nominal_atomic_percent": {"Sb": 42.0, "Te": 58.0}, "method": "A learned potential (a NEP) cooled 6 melts of about 100 atoms (starting temperature 1200 K) at 0.7 to 6.3 K/ps, under 0.3 GPa, and another, PET-MAD, annealed them. r²SCAN+rVV10 then relaxed each glass's atoms and volume at 0 K. The melts were cooled under a load, which was chosen to bring six trial glasses near their measured densities. So fast a quench leaves more disorder than a real glass has, and the composition may really crystallise or unmix. VASP then calculated the cells in r²SCAN+rVV10 at one k-point, without spin. A cell counts as relaxed if no force is over 0.15 eV/Å. A learned potential proposes how the ions follow a strain or a field, and directions in which it slides are pinned. That can leave one cell's modulus a fifth too high. The moduli are Voigt's averages, an upper bound. Neighbours are counted within 0.4 Å of the sum of their covalent radii but not across four-membered rings, and their means are over the atoms. The mean bond length averages each kind of bond's median. The formation energy is from the elements' crystals and molecules, whose runs had their own cutoff and k-meshes, with no correction. The electrons' responses are plain r²SCAN's. The spectrum is of independent electrons on a finer mesh, with the empty bands raised by HSE06's shift. Tauc's line is fitted where α is 100,000 to 400,000 per cm. The index is at 1550 nm, from that spectrum alone. The index leaves out the defects' absorption, below the Tauc gap or under 0.25 eV in r²SCAN. A nearly gapless cell's index can be a fifth from the others'.", "check_against_measurements": {"summary": "Against measurements on chalcogenide films and glasses, this method's mean error, and its root-mean-square error in a change, were: density 3% low and 4% (32 cases, and 1 with no value); Young's modulus 14% low and 20% (32 cases); index 7% high and 11% (18 cases); dielectric constant κ 4% high and 24% (8 cases, and 2 with no value); Tauc gap 22% low and 29% (27 cases). Over amorphous materials of all sorts, they were 1% high and 2% for 50 bond lengths, and 1% high and 13% for 53 coordination numbers. Between like materials the Tauc gap did no better than predicting no change. There were too few cases to judge dielectric constant κ. No formation energy or thermal conductivity was compared.", "properties": {"density": {"bar": "met", "least_change_taken_as_resolved": "10%"}, "Young's modulus": {"bar": "missed, with an error in a change of 20%, against a bar of 13% and 44% for predicting no change", "least_change_taken_as_resolved": "22%"}, "refractive index": {"bar": "missed, with an error in a change of 11%, against a bar of 3.5% and 22% for predicting no change", "least_change_taken_as_resolved": "13%"}, "mean bond length": {"bar": "missed, with an error in a change of 2.7% among films, against a bar of 2% and 22% for predicting no change", "least_change_taken_as_resolved": "4%"}, "mean coordination number": {"bar": "missed, with an error in a change of 13% (15% among films), against a bar of 10% and 69% for predicting no change", "least_change_taken_as_resolved": "17%"}}, "failed": {"Tauc gap, between like materials": "an error in a change of 29%, against a bar of 9% and 24% for predicting no change"}}, "remarks": ["Tauc's line is fitted to the cells' mean r²SCAN spectrum of independent electrons, raised by that much, where α is 100,000 to 400,000 cm⁻¹."], "density_g_per_cm3": {"mean": 5.849, "standard_error": 0.015, "cells": 6}, "youngs_modulus_gpa": {"mean": 20.246, "standard_error": 0.664, "cells": 6}, "refractive_index": {"mean": 4.923, "standard_error": 0.065, "cells": 4}, "tauc_gap_ev": {"mean": 0.691, "standard_error": 0.026, "cells": 4}, "mean_coordination": {"mean": 2.617, "standard_error": 0.02, "cells": 6}, "mean_bond_length_angstrom": {"mean": 2.89, "standard_error": 0.007, "cells": 6}, "formation_energy_ev_per_atom": {"mean": 0.003, "standard_error": 0.004, "cells": 6}, "reuss_lower_bound_on_youngs_modulus_gpa": 16.026, "neighbours": {"Sb": {"Sb": {"number": 0.421, "median_distance_angstrom": 2.935}, "Te": {"number": 2.817, "median_distance_angstrom": 2.889}}, "Te": {"Sb": {"number": 2.04, "median_distance_angstrom": 2.889}, "Te": {"number": 0.126, "median_distance_angstrom": 2.831}}}, "spectrum": {"note": "Near and below the gap it includes the defect states that so fast a quench leaves.", "photon_energy_ev": [0.2, 0.7, 1.2, 1.7, 2.2, 2.7, 3.2, 3.7], "epsilon_2": [0.0, 2.223, 10.26, 19.288, 24.457, 23.201, 18.707, 14.717]}, "notes_on_the_results": {"remarks": ["5 of the 6 melts showed Bragg peaks at first, and ended amorphous only when cooled again, faster.", "Cell 1 gave no response to a field. Its gap in r²SCAN is under 0.25 eV, which is too narrow for a finite field.", "Cell 2 gave no response to a field. The electrons didn't reach self-consistency.", "Cell 3 gave no response to a field. Its Born charges missed their sum rule by over 0.1 e an atom, as a stalled run's can, and it is left out.", "Cell 4 gave no response to a field. The electrons didn't reach self-consistency.", "HSE06's highest filled and lowest empty levels at Γ, which may be a defect's, lie 0.23, 0.85, 0.92, 0.82 eV apart in the cells. It puts the six levels on each side of the gap 0.26 eV further apart, on average, than r²SCAN does.", "The cells' own indices are 4.757, 5.076, 4.915, 4.944, and those cells' mean density is 5.842 g/cm³.", "These cells' mean spectrum absorbs at the index's wavelength (α is about 20,000 cm⁻¹), so that figure is the real part."]}, "run_times": ["melt and quench on a learned NEP in LAMMPS, and an anneal on PET-MAD-S 1.6, 6 runs (100 atoms): 1,102 to 1,599 s each on 4 vCPUs (AMD EPYC).", "r²SCAN+rVV10 relaxation in VASP, 6 runs (100 atoms): 582 to 2,059 s each on 16 vCPUs (AMD EPYC, Intel Xeon).", "r²SCAN response to a field in VASP, with no result, 3 runs: 116 to 14,755 s each on 16 vCPUs (AMD EPYC).", "r²SCAN+rVV10 elastic constants in VASP, 6 runs (100 atoms): 936 to 1,760 s each on 16 vCPUs (AMD EPYC, Intel Xeon).", "HSE06 levels in VASP, 4 runs (100 atoms): 153 to 319 s each on 16 vCPUs (AMD EPYC).", "r²SCAN optical spectrum in VASP, 4 runs (100 atoms): 553 to 1,247 s each on 16 vCPUs (AMD EPYC).", "r²SCAN response to a field in VASP (100 atoms): 6,305 s on 16 vCPUs (AMD EPYC)."]}